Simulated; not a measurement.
{"formula": "Cd2GeSiAs4", "space_group": "I-4", "property": "point defect", "of": {"defect": "C on As's site"}, "method": {"name": "r²SCAN+rVV10 supercell at one k-point, searched from several starting structures in PBEsol, corrected for its size, and set against HSE06's band edges", "program": "VASP 6.6.1, with our DFT code for the band edges and the permittivity, and pydefect 0.10.1 for the correction", "known_error": "Twenty-four acceptors' levels were 0.26 eV from measured ones on average, and mostly too deep; formation energies were 0.5 eV off for Schottky and Frenkel pairs, nearly all in halides, and a like calculation of neutral oxygen vacancies was 0.8 eV off."}, "notes": ["Charges from +1 to −1 were calculated, in a supercell of 48 atoms whose images lie 10.9 Å apart. There, at one mean-value k-point, away from Γ, VASP relaxed nine defect structures with PBEsol, and then, with r²SCAN+rVV10, the best at each charge that the defect held. A relaxation stops, often at its first step in the second functional, once it is predicted to gain under 4 meV more in the first or 8 meV in the second, and that gain is counted. One that runs out of steps may have up to 50 meV left. The size correction (after Kumagai and Oba) uses a static permittivity of 14.9 to 15.0 by axis.", "Only the nearest neighbours are listed, so longer bonds may be left out."], "caution": "Some of these results are doubtful; see the notes after them.", "structure": {"cell": {"a": 5.927, "c": 11.061}, "sites": [["Cd", "2a", 0, 0, 0], ["Cd", "2c", 0, 0.5, 0.25], ["Ge", "2b", 0, 0, 0.5], ["Si", "2d", 0, 0.5, 0.75], ["As", "8g", 0.2158, 0.2557, 0.6278]], "relaxed_in": "r²SCAN+rVV10", "starting_structure": "a calculated one from the Open Quantum Materials Database"}, "values": {"host_band_gap_eV": 1.01, "stable_charges": [0, -1], "transition_levels": [{"charges": "0/-1", "above_valence_band_eV": 0.02, "below_conduction_band_eV": 0.99, "kind": "shallow acceptor"}], "formation_energy_with_fermi_level_at_valence_band_top_eV": {"0": 2.95, "-1": 2.97}, "formation_energy_with_fermi_level_in_mid_gap_eV": 2.46, "growth_for_these_energies": {"favours_the_defect": "most", "chemical_potentials_from_elements_at_0_K_eV": {"C": -0.3, "As": -0.12}, "in_equilibrium_with": ["solid CdGeAs₂ from the Materials Project", "solid CdAs from the Materials Project", "solid SiC from the Materials Project"]}}, "ground_state": {"method": "r²SCAN+rVV10", "program": "our DFT code", "energy_above_hull_meV_per_atom": 0, "magnetic_order": "none"}, "notes_on_the_results": {"notes": ["Aligned by the mean electrostatic potential, HSE06's valence-band top lies 0.16 eV below r²SCAN+rVV10's, and its conduction-band bottom 0.20 eV above r²SCAN+rVV10's, whose gap is 0.65 eV with the supercell's settings. Unless it is said below, a deep level stays put while those edges move, so its depth changes by that edge's shift.", "The level (0/−1) is shallow: no deeper state of its hole was found by a search that began in PBEsol, and a hydrogen-like model with a calculated band mass of 0.27 free-electron masses binds it by roughly 0.016 eV.", "At a charge of −1, it has 1 Si at 1.85 Å, 1 Ge at 1.98 Å and 2 Cd at 2.29 Å, where As had 1 Si at 2.36 Å, 1 Ge at 2.44 Å and 2 Cd at 2.64 Å.", "With the Fermi level at the valence-band top, the formation energy is 4.40 eV at a charge of +1. By these runs that charge is never stable, and in a larger cell the defect may not keep it.", "The remaining notes are on the crystal's structure and ground state.", "At its size, the gap in r²SCAN+rVV10 is typically 20 to 40% too narrow, by our tests, and can be under half the real one."]}, "run_times": {"this_property": ["Our DFT code, r²SCAN single point, 2 runs (8 atoms): 8 s (4×4×4 k-mesh) and 16 s (200 k-points) on 4 vCPUs (AMD EPYC).", "Our DFT code, r²SCAN single point with band energies, 3 runs (8 atoms): from 13 s (128 k-points, bands at 3 k-points) to 30 s (128 k-points, bands at 97 k-points) on 4 vCPUs (AMD EPYC), summing to 56 s.", "Our DFT code, HSE06 single point with band energies (8 atoms, 75 k-points, bands at 2 k-points): 71 s on 16 vCPUs (AMD EPYC).", "Our DFT code, r²SCAN DFPT Γ-point phonons, permittivity and Born charges with their ground state (8 atoms, 200 k-points, further k-points of its own for the field's response): 2.4 min on 16 vCPUs (AMD EPYC).", "pydefect, finite-size charge corrections, 8 runs: 1 to 3 s each on 4 vCPUs (AMD EPYC), summing to 20 s.", "Its runs, timed or not, include those on the perfect crystal, and any on an element, but not those behind its hull of competing phases."]}}